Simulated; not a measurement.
{"formula": "C5H6N6S4", "space_group": "P-1", "property": "Bader charges", "method": {"name": "r²SCAN+rVV10, with Bader's analysis of the density", "program": "our DFT code", "known_error": "In our tests on over 100 crystals, our DFT code's and VASP's mean charges of an element differed by 0.01 e in the median, and by about 0.3 e at most, in perchlorates, where our DFT code's match a calculation with all the electrons."}, "notes": ["Sites are numbered by element in the order of the structure's list, and are given only where an element's atoms differ by 0.05 e or more.", "A Bader charge is not an oxidation state: in a salt it's usually smaller, and in an alloy it also counts how the atoms share the space.", "Our own script averages the atoms' charges, and gives any maximum of the density on a bond between two like atoms of a non-metal or metalloid to those atoms.", "The remaining notes are on the crystal's structure and ground state.", "In a crystal of molecules, the gap in r²SCAN+rVV10 was typically 35 to 45% narrower than by G₀W₀ in our tests."], "structure": {"cell": {"a": 5.373, "b": 7.089, "c": 13.403, "alpha": 82.73, "beta": 88.88, "gamma": 75.85}, "sites": [["C", "2i", 0.0946, 0.3148, 0.3279], ["C", "2i", 0.1324, 0.0621, 0.7641], ["C", "2i", 0.1437, 0.8043, 0.3784], ["C", "2i", 0.1693, 0.1853, 0.9492], ["C", "2i", 0.1799, 0.5013, 0.8089], ["H", "2i", 0.0382, 0.7578, 0.0587], ["H", "2i", 0.2128, 0.1286, 0.0282], ["H", "2i", 0.2244, 0.1739, 0.4644], ["H", "2i", 0.2828, 0.6837, 0.5178], ["H", "2i", 0.4405, 0.1256, 0.3648], ["H", "2i", 0.505, 0.6549, 0.4193], ["N", "2i", 0.0973, 0.1198, 0.5972], ["N", "2i", 0.1417, 0.5994, 0.6444], ["N", "2i", 0.2522, 0.0464, 0.679], ["N", "2i", 0.2776, 0.211, 0.3917], ["N", "2i", 0.2919, 0.4965, 0.7219], ["N", "2i", 0.3322, 0.7216, 0.4449], ["S", "2i", 0.1373, 0.3572, 0.1984], ["S", "2i", 0.194, 0.8281, 0.2493], ["S", "2i", 0.2776, 0.9736, 0.8813], ["S", "2i", 0.3266, 0.3858, 0.9227]], "relaxed_in": "r²SCAN+rVV10", "starting_structure": "a measured one from the Crystallography Open Database"}, "values": {"mean_charges_e": {"C": 0.51, "H": 0.37, "N": -0.94, "S": 0.22}, "charges_of_unlike_sites_e": {"C1": 1.04, "C2": 0.33, "C3": 1.05, "C4": -0.2, "C5": 0.33, "H1": 0.1, "H2": 0.1, "H3": 0.51, "H4": 0.51, "H5": 0.5, "H6": 0.47, "N1": -0.75, "N2": -0.74, "N3": -0.77, "N4": -1.33, "N5": -0.74, "N6": -1.31, "S1": 0.24, "S2": 0.31, "S3": 0.15, "S4": 0.18}, "mean_basin_volumes_Å3": {"C": 7.8, "H": 3.7, "N": 14.8, "S": 23.7}}, "ground_state": {"method": "r²SCAN+rVV10", "program": "our DFT code", "energy_above_hull_meV_per_atom": 240, "magnetic_order": "none"}, "notes_on_the_results": {"notes": ["The remaining notes are on the crystal's structure and ground state.", "Its volume ends 5% smaller than in the measured structure from which it began. The calculation leaves out thermal and zero-point expansion."]}, "run_times": {"this_property": ["Our DFT code, r²SCAN+rVV10 single point with Bader charges (42 atoms, 100 k-points): 33 s on 16 vCPUs (AMD EPYC)."]}}